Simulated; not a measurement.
{"formula": "Fe8Sn2B3", "space_group": "Pmmn", "property": "magnetic ground state among collinear orders", "method": {"name": "r²SCAN", "program": "dft", "known_error": "On metals of V to Ni other than oxides and halides in our tests, it told rightly whether a magnet has a net moment or is an antiferromagnet in 82 of 96, made strong magnets' net moments 14% too large on average, and gave moments to 13 of 22 that have no magnetic order. Its competing phases and elements may have used any of our builds. Put on one zero, their energies agreed within 0.13 meV per atom in nine of ten, but about one magnetic run in fifty ended in another state."}, "notes": ["The moments are spins alone, and a site's is that within a sphere whose radius is about 0.4 of its atom's shortest bond.", "A label such as Fe1 counts that element's sites, in the structure's order.", "The values with spin–orbit coupling rest on a further run, with no atom moved and the spins started along c. All the others leave it out.", "Moments that are too large can reverse the polarisation's sign, as they do in iron.", "r²SCAN puts the magnetic metals Cr, Fe and Co too low in energy beside many of their compounds, so one that has been made can seem unstable, most of all where that element is among its competing phases. r²SCAN puts grey tin, the reference for Sn, about 0.1 eV per atom too far below white tin, the metal (against the real difference in Mehl et al., arXiv:2010.07168). So a metal's formation energy can be about 0.1 eV too high for each Sn atom, as our fit to measured intermetallics also finds, with a wide scatter. That changes its energy above the hull only where elemental Sn is a competing phase.", "In our tests r²SCAN made most magnetic metals' net moments too large, a few by over half. A weak moment can be several times too large, and even a large one may not be real."], "caution": "Some of these results are doubtful; see the notes after them.", "structure": {"origin_choice": 2, "cell": {"a": 2.965, "b": 14.987, "c": 6.792}, "sites": [["Fe", "2a", 0.25, 0.25, 0.1332], ["Fe", "2b", 0.25, 0.75, 0.2953], ["Fe", "4e", 0.25, 0.0357, 0.2523], ["Fe", "4e", 0.25, 0.111, 0.6282], ["Fe", "4e", 0.25, 0.664, 0.64], ["Sn", "4e", 0.25, 0.6159, 0.0305], ["B", "2a", 0.25, 0.25, 0.4819], ["B", "4e", 0.25, 0.5301, 0.5301]], "relaxed_in": "r²SCAN", "starting_structure": "a guess, made by putting other elements into a known structure and scaling its cell"}, "values": {"magnetic_order": "ferromagnetic", "kind_of_order_is_decided_in_this_method": true, "net_moment_μB_per_formula_unit": 18.38, "magnetisation_T": 1.42, "site_moments_μB": {"Fe1": 2.65, "Fe2": 2.45, "Fe3": 2.06, "Fe4": 2.4, "Fe5": 2.47, "Sn": -0.06, "B1": -0.2, "B2": -0.07}, "spin_polarisation_at_fermi_level_percent": -47, "with_spin_orbit": {"sizes_of_spin_moments_μB": {"Fe": {"from": 2.07, "to": 2.66}, "B": {"from": 0.07, "to": 0.2}}, "net_spin_moment_μB_per_formula_unit": 18.42}, "without_it_on_the_same_k_points": {"sizes_of_spin_moments_μB": {"Fe": {"from": 2.07, "to": 2.66}, "B": {"from": 0.07, "to": 0.2}}, "net_spin_moment_μB_per_formula_unit": 18.43}, "list_of_orders": [{"order": "parallel spins", "energy_meV_per_magnetic_atom": 0}, {"order": "spins opposed in none of the Fe4–Fe5 pairs at 2.48 Å, none of the Fe2–Fe4 pairs at 2.61 Å, none of the Fe3–Fe4 pairs at 2.77 Å and all of the Fe1–Fe2 pairs at 3.27 Å", "energy_meV_per_magnetic_atom": 9.2}, {"order": "spins opposed in none of the Fe4–Fe5 pairs at 2.48 Å, none of the Fe2–Fe4 pairs at 2.61 Å, all of the Fe3–Fe4 pairs at 2.77 Å and all of the Fe1–Fe2 pairs at 3.27 Å", "energy_meV_per_magnetic_atom": 21}, {"order": "spins opposed in all of the Fe4–Fe5 pairs at 2.48 Å, none of the Fe2–Fe4 pairs at 2.61 Å, none of the Fe3–Fe4 pairs at 2.77 Å and none of the Fe1–Fe2 pairs at 3.27 Å", "energy_meV_per_magnetic_atom": 107}]}, "ground_state": {"method": "r²SCAN", "program": "dft", "energy_above_hull_meV_per_atom": 127}, "notes_on_the_results": {"notes": ["By their coarse meshes of k-points, the list's energies can be several meV off.", "The polarisation is averaged over about 0.1 eV, and is negative since it favours the minority spin.", "The crystal's relaxation moved far from the starting structure.", "This is the lowest state found from 60 collinear starts. The list's distances and energies, per Fe, are from rougher runs with fewer k-points, on the structure relaxed from parallel spins. With the two compared states relaxed and with the full k-points, the best other state lies 8.3 meV per Fe higher. The list leaves out further states, from +35 up."]}}